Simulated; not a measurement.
{"series": "the reactions of one O vacancy (at O130, a vacancy of O) in a stack of amorphous SiO₂ on amorphous InGaZnO₄, by the reagent", "what_changes": "the reagent", "about": "These values are gathered from the members' own records, and the series may have further members that aren't given here. A pair of members is compared in the methods that have both. The methods disagree on it if two put it in opposite orders, each by more than any stated margin, and it's otherwise too close to tell if one is within that margin. Signs are counted likewise. A percentage is null where the mean size is within the margin. Agreement between methods doesn't show that they're right.", "quantities": [{"quantity": "the barrier from the start, in eV", "methods_and_checks": [{"for": ["H that leaves", "a proton that strips its H"], "about": "Plane-wave PAW DFT, with waves that fade out about a cutoff of 510 eV and end at 561, the one k-point (¼, ¼, ¼) and 0.01 eV of Gaussian smearing. A learned potential proposed each route, and r²SCAN and HSE06 each relaxed its ends and its elastic band, unless a member's note says otherwise. The other hybrids are single points on HSE06's path, and the other functionals on r²SCAN's. Each member has its own lowest route, so the partner atoms can differ, as well as what the series changes. A route has a start and an end. Each is this route's own local minimum, with the reactants or the products side by side, and their lowest form can lie well under it. Against 10 measured activation energies of H₂'s reaction with dangling bonds and of the H's loss, with zero-point terms, HSE06 was 0.35 eV off on average (16% of their size). That missed our marks, but beat predicting no change between like cases. The others' mean misses were: HISS 0.36 eV (17%), r²SCAN 0.39 eV (18%). At the Si and Ge of a channel, its barriers counted from H₂ in the gas were on average 0.33 eV too low (21%), and its energies to free an H atom 0.48 eV too high (18%). Some of the measured barriers count from H₂ dissolved in the oxide, which could move that first error by 0.1 eV (6%) either way. Those are all in Si, SiGe, SiC or SiO₂, and no other material's, passivant's or step's energy was checked."}, {"for": ["H₂"], "about": "Plane-wave PAW DFT, with waves that fade out about a cutoff of 510 eV and end at 561, the one k-point (¼, ¼, ¼) and 0.01 eV of Gaussian smearing. A learned potential proposed each route, and r²SCAN and HSE06 each relaxed its ends and its elastic band, unless a member's note says otherwise. The other hybrids are single points on HSE06's path, and the other functionals on r²SCAN's. Each member has its own lowest route, so the partner atoms can differ, as well as what the series changes. A route has a start and an end. Each is this route's own local minimum, with the reactants or the products side by side, and their lowest form can lie well under it. A site alone was relaxed once from the clean stack's structure, with no search for lower forms. Against 10 measured activation energies of H₂'s reaction with dangling bonds and of the H's loss, with zero-point terms, HSE06 was 0.35 eV off on average (16% of their size). That missed our marks, but beat predicting no change between like cases. The others' mean misses were: HISS 0.36 eV (17%), r²SCAN 0.39 eV (18%). At the Si and Ge of a channel, its barriers counted from H₂ in the gas were on average 0.33 eV too low (21%), and its energies to free an H atom 0.48 eV too high (18%). Some of the measured barriers count from H₂ dissolved in the oxide, which could move that first error by 0.1 eV (6%) either way. Those are all in Si, SiGe, SiC or SiO₂, and no other material's, passivant's or step's energy was checked."}], "members": [{"member": "H that leaves", "note": "The step is H in the O vacancy → the vacancy + H on a nearby anion, in a cell of charge +1. In HSE06 the program warned that an end may lie above its minimum, which would make the barrier from it too low. In HSE06 and r²SCAN an atom over 5 Å away moves by over 0.4 Å between the ends, so the energies may include a change in the stack itself. In r²SCAN another route's end, with the products placed otherwise, lies 0.24 eV under this one's, so the barrier from there is that much higher. The two paths differ in whether Zn51–O103 changes, so some of the functionals' spread may come from that.", "HSE06": 1.49, "HISS": 1.72, "r²SCAN": 1.48}, {"member": "H₂", "note": "The step is the O vacancy + H₂ → 2 H on its cations. In HSE06 and r²SCAN an atom over 5 Å away moves by over 0.4 Å between the ends, so the energies may include a change in the stack itself. The two paths differ in whether Zn56–O105 changes, so some of the functionals' spread may come from that.", "HISS": 0.8, "r²SCAN": 0.67, "r²SCAN+rVV10": 0.68, "RPBE": 0.67}, {"member": "a proton that strips its H", "note": "The step is H in the O vacancy + H on a nearby anion → the vacancy + H₂, in a cell of charge +2. The two paths differ in whether Zn49–O178 changes, so some of the functionals' spread may come from that.", "HSE06": 1.09, "r²SCAN": 1.16}]}, {"quantity": "the reverse barrier, in eV", "methods_and_checks": [{"for": ["H that leaves", "a proton that strips its H"], "about": "Plane-wave PAW DFT, with waves that fade out about a cutoff of 510 eV and end at 561, the one k-point (¼, ¼, ¼) and 0.01 eV of Gaussian smearing. A learned potential proposed each route, and r²SCAN and HSE06 each relaxed its ends and its elastic band, unless a member's note says otherwise. The other hybrids are single points on HSE06's path, and the other functionals on r²SCAN's. Each member has its own lowest route, so the partner atoms can differ, as well as what the series changes. A route has a start and an end. Each is this route's own local minimum, with the reactants or the products side by side, and their lowest form can lie well under it. Against 10 measured activation energies of H₂'s reaction with dangling bonds and of the H's loss, with zero-point terms, HSE06 was 0.35 eV off on average (16% of their size). That missed our marks, but beat predicting no change between like cases. The others' mean misses were: HISS 0.36 eV (17%), r²SCAN 0.39 eV (18%). At the Si and Ge of a channel, its barriers counted from H₂ in the gas were on average 0.33 eV too low (21%), and its energies to free an H atom 0.48 eV too high (18%). Some of the measured barriers count from H₂ dissolved in the oxide, which could move that first error by 0.1 eV (6%) either way. Those are all in Si, SiGe, SiC or SiO₂, and no other material's, passivant's or step's energy was checked."}, {"for": ["H₂"], "about": "Plane-wave PAW DFT, with waves that fade out about a cutoff of 510 eV and end at 561, the one k-point (¼, ¼, ¼) and 0.01 eV of Gaussian smearing. A learned potential proposed each route, and r²SCAN and HSE06 each relaxed its ends and its elastic band, unless a member's note says otherwise. The other hybrids are single points on HSE06's path, and the other functionals on r²SCAN's. Each member has its own lowest route, so the partner atoms can differ, as well as what the series changes. A route has a start and an end. Each is this route's own local minimum, with the reactants or the products side by side, and their lowest form can lie well under it. A site alone was relaxed once from the clean stack's structure, with no search for lower forms. Against 10 measured activation energies of H₂'s reaction with dangling bonds and of the H's loss, with zero-point terms, HSE06 was 0.35 eV off on average (16% of their size). That missed our marks, but beat predicting no change between like cases. The others' mean misses were: HISS 0.36 eV (17%), r²SCAN 0.39 eV (18%). At the Si and Ge of a channel, its barriers counted from H₂ in the gas were on average 0.33 eV too low (21%), and its energies to free an H atom 0.48 eV too high (18%). Some of the measured barriers count from H₂ dissolved in the oxide, which could move that first error by 0.1 eV (6%) either way. Those are all in Si, SiGe, SiC or SiO₂, and no other material's, passivant's or step's energy was checked."}], "members": [{"member": "H that leaves", "note": "The step is H in the O vacancy → the vacancy + H on a nearby anion, in a cell of charge +1. In HSE06 the program warned that an end may lie above its minimum, which would make the barrier from it too low. In HSE06 and r²SCAN an atom over 5 Å away moves by over 0.4 Å between the ends, so the energies may include a change in the stack itself. In r²SCAN another route's end, with the products placed otherwise, lies 0.24 eV under this one's, so the barrier from there is that much higher. The two paths differ in whether Zn51–O103 changes, so some of the functionals' spread may come from that.", "HSE06": 1.31, "HISS": 1.43, "r²SCAN": 1.34}, {"member": "H₂", "note": "The step is the O vacancy + H₂ → 2 H on its cations. In HSE06 and r²SCAN an atom over 5 Å away moves by over 0.4 Å between the ends, so the energies may include a change in the stack itself. The two paths differ in whether Zn56–O105 changes, so some of the functionals' spread may come from that.", "HISS": 0.88, "r²SCAN": 0.72, "r²SCAN+rVV10": 0.72, "RPBE": 0.61}, {"member": "a proton that strips its H", "note": "The step is H in the O vacancy + H on a nearby anion → the vacancy + H₂, in a cell of charge +2. The two paths differ in whether Zn49–O178 changes, so some of the functionals' spread may come from that.", "HSE06": 0.39, "HISS": 0.39, "r²SCAN": 0.4}]}, {"quantity": "the reaction energy, in eV", "methods_and_checks": [{"for": ["H that leaves", "a proton that strips its H"], "about": "Plane-wave PAW DFT, with waves that fade out about a cutoff of 510 eV and end at 561, the one k-point (¼, ¼, ¼) and 0.01 eV of Gaussian smearing. A learned potential proposed each route, and r²SCAN and HSE06 each relaxed its ends and its elastic band, unless a member's note says otherwise. The other hybrids are single points on HSE06's path, and the other functionals on r²SCAN's. Each member has its own lowest route, so the partner atoms can differ, as well as what the series changes. A route has a start and an end. Each is this route's own local minimum, with the reactants or the products side by side, and their lowest form can lie well under it. Against 10 measured activation energies of H₂'s reaction with dangling bonds and of the H's loss, with zero-point terms, HSE06 was 0.35 eV off on average (16% of their size). That missed our marks, but beat predicting no change between like cases. The others' mean misses were: HISS 0.36 eV (17%), r²SCAN 0.39 eV (18%). At the Si and Ge of a channel, its barriers counted from H₂ in the gas were on average 0.33 eV too low (21%), and its energies to free an H atom 0.48 eV too high (18%). Some of the measured barriers count from H₂ dissolved in the oxide, which could move that first error by 0.1 eV (6%) either way. Those are all in Si, SiGe, SiC or SiO₂, and no other material's, passivant's or step's energy was checked."}, {"for": ["H₂"], "about": "Plane-wave PAW DFT, with waves that fade out about a cutoff of 510 eV and end at 561, the one k-point (¼, ¼, ¼) and 0.01 eV of Gaussian smearing. A learned potential proposed each route, and r²SCAN and HSE06 each relaxed its ends and its elastic band, unless a member's note says otherwise. The other hybrids are single points on HSE06's path, and the other functionals on r²SCAN's. Each member has its own lowest route, so the partner atoms can differ, as well as what the series changes. A route has a start and an end. Each is this route's own local minimum, with the reactants or the products side by side, and their lowest form can lie well under it. A site alone was relaxed once from the clean stack's structure, with no search for lower forms. Against 10 measured activation energies of H₂'s reaction with dangling bonds and of the H's loss, with zero-point terms, HSE06 was 0.35 eV off on average (16% of their size). That missed our marks, but beat predicting no change between like cases. The others' mean misses were: HISS 0.36 eV (17%), r²SCAN 0.39 eV (18%). At the Si and Ge of a channel, its barriers counted from H₂ in the gas were on average 0.33 eV too low (21%), and its energies to free an H atom 0.48 eV too high (18%). Some of the measured barriers count from H₂ dissolved in the oxide, which could move that first error by 0.1 eV (6%) either way. Those are all in Si, SiGe, SiC or SiO₂, and no other material's, passivant's or step's energy was checked."}], "members": [{"member": "H that leaves", "note": "The step is H in the O vacancy → the vacancy + H on a nearby anion, in a cell of charge +1. In HSE06 the program warned that an end may lie above its minimum, which would make the barrier from it too low. In HSE06 and r²SCAN an atom over 5 Å away moves by over 0.4 Å between the ends, so the energies may include a change in the stack itself. In r²SCAN another route's end, with the products placed otherwise, lies 0.24 eV under this one's, so the barrier from there is that much higher. The two paths differ in whether Zn51–O103 changes, so some of the functionals' spread may come from that.", "HSE06": 0.18, "HISS": 0.29, "r²SCAN": 0.14}, {"member": "H₂", "note": "The step is the O vacancy + H₂ → 2 H on its cations. In HSE06 and r²SCAN an atom over 5 Å away moves by over 0.4 Å between the ends, so the energies may include a change in the stack itself. The two paths differ in whether Zn56–O105 changes, so some of the functionals' spread may come from that.", "HSE06": -0.06, "HISS": -0.08, "r²SCAN": -0.06, "r²SCAN+rVV10": -0.04, "RPBE": 0.06}, {"member": "a proton that strips its H", "note": "The step is H in the O vacancy + H on a nearby anion → the vacancy + H₂, in a cell of charge +2. The two paths differ in whether Zn49–O178 changes, so some of the functionals' spread may come from that.", "HISS": 0.6}]}]}